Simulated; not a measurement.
{"formula": "ScPdSb", "space_group": "F-43m", "property": "second-order optical susceptibility", "method": {"name": "r²SCAN perturbation theory to third order, for the electrons at low frequency with the ions held", "program": "The DFT code, with our own scripts for the figures over directions", "known_error": "In our tests on CdTe, ZnGeP₂, GaAs and ZnO, whose gaps in r²SCAN are under 1.5 eV, the largest entries were 1.2, 1.2, 1.35 and 3.2 times those measured with infrared light (ZnO's by Zu et al., arXiv:2304.14532), and a smaller entry was far rougher."}, "notes": ["The response has local fields but no excitons, and keeps r²SCAN's own gap, which is about 0.4 eV on its k-mesh, though a mesh can miss the band edges.", "d is half of χ⁽²⁾, in Voigt's notation with x, y and z along a, b and c. Symmetry, and Kleinman's at low frequency, gives the entries that aren't listed, and all change sign in the inverted crystal.", "A powder's d is Kurtz and Perry's root mean square over orientations, which ignores phase matching. The largest d is a size, without its sign.", "A direction in square brackets is a lattice vector's.", "The values leave out spin–orbit coupling."], "caution": "The crystal's structure or ground state is in some doubt; see the notes after the results.", "structure": {"cell": {"a": 6.342}, "sites": [["Sc", "4a", 0, 0, 0], ["Pd", "4c", 0.25, 0.25, 0.25], ["Sb", "4b", 0.5, 0.5, 0.5]], "relaxed_in": "r²SCAN", "starting_structure": "a calculated one from the Materials Project"}, "values": {"powder_d_pm_per_V": 183, "largest_d_with_pump_and_harmonic_polarised_alike_pm_per_V": 250, "light_polarised_for_that_d": "along [111]", "d_pm_per_V": {"d14": -216}, "refractive_index": 4.026, "miller_ratio_pm_per_V": 0.052}, "ground_state": {"method": "r²SCAN", "program": "dft", "energy_above_hull_meV_per_atom": 0, "magnetic_order": "none"}, "notes_on_the_results": {"notes": ["Miller's ratio is the powder's d over the cube of the mean linear susceptibility. The run bounds its own numerical error at 0.46 pm/V in an entry of d.", "The remaining notes are on the crystal's structure and ground state.", "Without spin–orbit coupling, a narrow gap in r²SCAN of a compound of Sb, Te, Hg or Tl can be too wide as well as too narrow."]}, "run_times": {"this_property": ["r²SCAN DFPT Raman tensors and χ⁽²⁾ with their ground state (3 atoms, 5×5×5 k-mesh, 11×11×11 k-mesh for the density and further k-points of its own for the field's response): 58 s on 16 vCPUs (AMD EPYC)."]}}